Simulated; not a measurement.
{"formula": "Mg2AgAl", "space_group": "Cmcm", "property": "Bader charges", "method": {"name": "r²SCAN, with Bader's analysis of the density", "program": "our DFT code", "known_error": "In our tests on over 100 crystals, our DFT code's and VASP's mean charges of an element differed by 0.01 e in the median, and by about 0.3 e at most, in perchlorates, where our DFT code's match a calculation with all the electrons."}, "notes": ["A Bader charge is not an oxidation state: in a salt it's usually smaller, and in an alloy it also counts how the atoms share the space.", "Our own script averages the atoms' charges, and gives any maximum of the density on a bond between two like atoms of a non-metal or metalloid to those atoms.", "Electrons between the atoms, as in an electride, count as an atom's unless the density has a maximum there."], "structure": {"cell": {"a": 8.425, "b": 6.904, "c": 5.199}, "sites": [["Mg", "8g", 0.1872, 0.3416, 0.25], ["Ag", "4c", 0, 0.6692, 0.25], ["Al", "4a", 0, 0, 0]], "relaxed_in": "r²SCAN", "starting_structure": "a calculated one from the Alexandria database"}, "values": {"mean_charges_e": {"Mg": 1.5, "Ag": -2.59, "Al": -0.42}, "mean_basin_volumes_Å3": {"Mg": 7.1, "Ag": 37.5, "Al": 23.8}}, "ground_state": {"method": "r²SCAN", "program": "our DFT code", "energy_above_hull_meV_per_atom": 16, "magnetic_order": "none"}, "run_times": {"this_property": ["Our DFT code, r²SCAN single point with Bader charges (8 atoms, 576 k-points): 22 s on 4 vCPUs (AMD EPYC)."]}}